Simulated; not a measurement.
{"formula": "PdAgSb6", "space_group": "C2/m", "property": "Bader charges", "method": {"name": "r²SCAN+rVV10, with Bader's analysis of the density", "program": "our DFT code", "known_error": "In our tests on over 100 crystals, our DFT code's and VASP's mean charges of an element differed by 0.01 e in the median, and by about 0.3 e at most, in perchlorates, where our DFT code's match a calculation with all the electrons."}, "notes": ["Sites are numbered by element in the order of the structure's list, and are given only where an element's atoms differ by 0.05 e or more.", "A Bader charge is not an oxidation state: in a salt it's usually smaller, and in an alloy it also counts how the atoms share the space.", "Our own script averages the atoms' charges, and gives any maximum of the density on a bond between two like atoms of a non-metal or metalloid to those atoms.", "Electrons between the atoms, as in an electride, count as an atom's unless the density has a maximum there.", "The values leave out spin–orbit coupling."], "structure": {"cell": {"a": 13.561, "b": 9.574, "c": 9.645, "beta": 134.77}, "sites": [["Pd", "4e", 0.25, 0.25, 0], ["Ag", "4f", 0.25, 0.25, 0.5], ["Sb", "4i", 0.1429, 0, 0.2915], ["Sb", "4i", 0.1572, 0, 0.0049], ["Sb", "8j", 0.0072, 0.3482, 0.8574], ["Sb", "8j", 0.1506, 0.1506, 0.6588]], "relaxed_in": "r²SCAN+rVV10", "starting_structure": "a calculated one from the Alexandria database"}, "values": {"mean_charges_e": {"Pd": -0.49, "Ag": -0.15, "Sb": 0.11}, "charges_of_unlike_sites_e": {"Sb1": 0.03, "Sb2": 0.19, "Sb3": 0.11, "Sb4": 0.1}, "mean_basin_volumes_Å3": {"Pd": 20.6, "Ag": 20.9, "Sb": 29.6}}, "ground_state": {"method": "r²SCAN+rVV10", "program": "our DFT code", "energy_above_hull_meV_per_atom": 85, "magnetic_order": "none"}, "run_times": {"this_property": ["Our DFT code, r²SCAN+rVV10 single point with Bader charges (16 atoms, 192 k-points): 31 s on 16 vCPUs (Intel Xeon)."]}}